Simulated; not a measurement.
{"formula": "Ca3Rh2Ge4", "space_group": "C2/m", "property": "optical response and colour of a metal", "method": {"name": "r²SCAN", "program": "dft", "known_error": "In our tests on 21 metals, its reflectance near 633 nm missed the measured one by 4 percentage points in the median, but by 19 to 28 in copper, TiN and AuAl₂, and in an earlier test by 38 in VN."}, "notes": ["The spectrum is that of independent particles, without local fields or spin–orbit coupling. The free electrons' damping isn't calculated, but taken as 0.1 eV. The transitions between bands are smeared by 0.1 eV, and their lifetimes, which would smooth peaks and dips, are left out.", "A reflectance is a flat surface's at normal incidence, and the colour is that of its mirror reflection in daylight. They and ε are means over polarisations. The film is free-standing and has that mean ε, and the sunlight is AM1.5G. The sphere is far smaller than the wavelength, and a value for a range is a mean over photon energy.", "The lowest plasmon is taken as the first energy at which ε₁ rises through zero with an ε₂ under 2, or under 5 if that zero is sharp. The strongest peak of energy loss can lie far higher. Over 8 eV ε₁ often grazes zero, so the plasmon can be many eV wide, and another zero could have counted. Its energy hasn't been tested against measurement."], "values": {"unscreened_plasma_energy_of_free_electrons_eV": 3.12, "least_unscreened_plasma_energy_over_polarisations_eV": 2.32, "polarisation_of_plasmon_and_onset": "in the direction in which the crystal conducts best", "lowest_plasmon_eV": 15.01, "interband_onset_eV": null, "reflectance_percent": {"450 nm": 44, "550 nm": 48, "633 nm": 49, "650 nm": 48}, "permittivity_at_633_nm": {"ε1": 1.4, "ε2": 17}, "interband_ε2": {"0.5 eV": 37, "0.75 eV": 29, "1 eV": 28, "1.25 eV": 22, "1.5 eV": 16, "2 eV": 16, "3 eV": 10, "5 eV": 6.6}, "colour_CIELAB": {"L*": 75, "a*": -1, "b*": 3, "C*": 3}, "sunlight_absorbed_by_an_opaque_piece_percent": 49, "daylight_through_a_10_nm_film_percent": 30, "width_of_hyperbolic_range_eV": 0.0, "absorption_of_a_small_sphere_in_water_um2_per_um3": {"400 to 700 nm": 18, "700 to 1350 nm": 6.7}, "mean_interband_ε2_from_800_to_2500_nm": 26}, "structure": {"cell": {"a": 11.011, "b": 4.285, "c": 8.226, "beta": 106.84}, "sites": [["Ca", "2a", 0, 0, 0], ["Ca", "4i", 0.3864, 0, 0.306], ["Rh", "4i", 0.3082, 0, 0.6351], ["Ge", "4i", 0.1039, 0, 0.4071], ["Ge", "4i", 0.2767, 0, 0.9193]], "relaxed_in": "r²SCAN", "starting_structure": "a calculated one from the Alexandria database"}, "ground_state": {"method": "r²SCAN", "program": "dft", "energy_above_hull_meV_per_atom": 56, "magnetic_order": "none"}, "notes_on_the_results": {"notes": ["The free electrons' plasma energy is 3.12 eV (3.5 along b, 3.4 at 22° from a and 2.3 at 39° from c). The plasmon is given for light polarised in the direction in which the crystal conducts best. That polarisation's ε₁ first rises through zero at 1.63 eV, but with an ε₂ of 16 that is too damped to count as a plasmon. The lowest zero that is sharp, or has little loss, is the plasmon at 15.01 eV.", "For light polarised in the direction in which the crystal conducts best, the ε₂ of the transitions between bands is already over 1 at 0.3 eV, the lowest energy that is looked at, so no onset is given. A clear window, in which it stays under 1 just above the plasmon, is looked for only where the plasmon lies under 5 eV.", "At 633 nm, by axis, ε is −3.7 + 18i at 30° from c, 2.7 + 20i along b and 5.3 + 12i at 47° from a. Depending on the polarisation, the reflectance runs from 39 to 56%, a contrast of 17 points.", "The absorption of a small sphere of it in water has no strong, clear peak between 0.5 and 5 eV, but rises to 66 μm² per μm³ by 5 eV. The sphere's plasmon needs ε₁ near −3.5 and a small ε₂.", "From 0.43 eV to 6.34 eV, ε₁ is negative for one polarisation and positive for another, and that is the widest of several such stretches. But to count as hyperbolic it has to be larger in size than ε₂ in both, and no such range is 0.05 eV wide. Within that stretch it comes nearest at 1.28 eV, where ε is −12 + 25i at 32° from c and 6.4 + 12i at 49° from a."]}, "run_times": {"this_property": ["r²SCAN single point with independent-particle optics (9 atoms, 384 k-points, 140 bands, k·p interpolation between the k-points): 46 s on 16 vCPUs (AMD EPYC)."]}}